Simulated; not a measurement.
{"formula": "Ca3N2", "space_group": "R-3c", "property": "surface energy and band edges", "of": {"face": "(1 0 -1 1)", "termination": "Ca, with N at 0.49 Å, Ca at 1.02 Å and N at 1.55 Å beneath it as cut"}, "method": {"name": "r²SCAN on a slab, with HSE06 for the band edges that are marked so", "program": "dft", "known_error": "In our tests on ten faces, ionisation energies were on average 0.4 eV off in HSE06 and 0.8 in r²SCAN, and up to 1.1 and 1.7 too low (MgO), and seven faces' affinities 0.3 and 0.4 eV off on average, and up to 0.9 and 1.2; the surface energy is untested."}, "notes": ["The band edges are the crystal's own, and leave out the face's states in the gap.", "The cut breaks 16.8 Ca–N (2.40 to 2.52 Å) bonds per nm², for the two new faces together.", "The slab is bare and stoichiometric. A learned potential (PET-OMat) chose its cut and starting positions, from which r²SCAN relaxed it, with its middle held. A reconstruction may have been missed.", "The remaining notes are on the crystal's structure and ground state.", "A real form can lie above another if it is made at high pressure or temperature. DFT can also misrank two forms, as r²SCAN puts rutile above anatase, and hcp Co above bcc.", "The gap in r²SCAN is typically 20 to 30% too narrow, by our tests."], "caution": "Some of these results are doubtful; see the notes after them.", "structure": {"cell": {"a": 6.162, "c": 16.507}, "sites": [["Ca", "18e", 0.2991, 0, 0.25], ["N", "12c", 0, 0, 0.1461]], "relaxed_in": "r²SCAN", "starting_structure": "a calculated one from the Materials Project", "slab": {"atoms": 40, "thickness_A": 20.3, "surface_cell": {"a": 6.16, "b": 6.55, "gamma": 118.0}}}, "values": {"surface_energy_J_per_m2": 1.3, "ionisation_energy_eV": 3.02, "electron_affinity_eV": 1.81, "ionisation_energy_hse06_eV": 3.38, "electron_affinity_hse06_eV": 1.66, "gap_at_face_eV": 0.87, "filled_surface_states_above_valence_top_eV": 0.17, "empty_surface_states_below_conduction_bottom_eV": 0.17, "tensile_surface_stress_averaged_over_directions_N_per_m": 0.7, "outer_atoms_move_out_from_slab_middle_A": {"Ca": -0.9}}, "ground_state": {"method": "r²SCAN", "program": "dft", "energy_above_hull_meV_per_atom": 17, "magnetic_order": "none"}, "notes_on_the_results": {"notes": ["Relaxing forms new Ca–N bonds of 2.66 Å in place of severed ones.", "It moves Ca atoms by up to 1.3 Å, so the values are of a face that has rearranged, and may no longer end as it was cut.", "The remaining notes are on the crystal's structure and ground state.", "The crystal lies 17 meV per atom above another structure of this formula, one from the Materials Project in space group Ia-3."]}, "run_times": {"this_property": ["The learned potential PET-OMat, first guess at the structure, which DFT may not use (10 atoms): 7 s on 4 vCPUs (AMD EPYC).", "The learned potential PET-OMat, screening and relaxations of candidate slabs, 3 runs (at most 128 atoms): from 51 s (1 face) to 5.2 min (13 faces) on 16 vCPUs, summing to 7.0 min.", "r²SCAN relaxation in a fixed cell, 7 runs (cell with vacuum): from 9 s (30 atoms, 9 k-points, 4 steps) to 99 s (40 atoms, 16 k-points, 5 steps) on 16 vCPUs (Intel Xeon), summing to 4.3 min.", "r²SCAN single point, 8 runs: from 12 s (10 atoms, 972 k-points) to 49 s (40 atoms, 81 k-points, cell with vacuum) on 16 vCPUs (Intel Xeon), summing to 3.5 min.", "r²SCAN single point, 4 runs: from 23 s (10 atoms, 175 k-points) to 35 s (30 atoms, 16 k-points, cell with vacuum) on 4 vCPUs (Intel Xeon), summing to 1.9 min.", "HSE06 single point with band energies (10 atoms, 108 k-points, bands at 1 k-point): 20 s on 16 vCPUs (AMD EPYC).", "r²SCAN single point with band energies, 2 runs (10 atoms, bands at 1 k-point): 6 s (50 k-points) and 7 s (108 k-points) on 4 vCPUs (Intel Xeon).", "r²SCAN single point with band energies, 2 runs (25 k-points, cell with vacuum): 31 s (40 atoms, bands at 20 k-points) and 48 s (50 atoms, bands at 16 k-points) on 16 vCPUs.", "HSE06 single point, 3 runs (30 atoms, cell with vacuum): from 46 s (9 k-points) to 1.8 min (16 k-points) on 16 vCPUs (Intel Xeon), summing to 3.6 min.", "Together these used 5.5 vCPU-hours.", "These runs were for 3 cuts of its faces together."]}}